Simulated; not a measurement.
{"material": "amorphous SiO₂/largely crystalline HfO₂ with an oxide layer of 75% Po and 25% In", "family": "dipole layers between amorphous silica and largely crystalline hafnia", "design": {"dopant": "Po", "codopant": "In", "share": 25}, "added_cations_1e14_per_cm2": {"In": 1.81, "Po": 5.44}, "method": "Learned potentials made this structure. NEP89 quenched the two films, and PET-MAD relaxed them, and then, with every mass set to 25 u, melted the middle of the stack at 5000 K, held it at 3200 K for 4.5 ps, cooled it to 1400 K in 9 ps and then to 100 K, and relaxed it. r²SCAN at 500 eV (PAW, Γ point, dipole correction) then relaxed it for up to 12 steps, towards 0.12 eV/Å. Atoms tagged 0 stayed where the potentials put them, and those tagged 2 moved as one body. The undoped stacks' and crystalline oxides' values were calculated beforehand in the DFT code, with the same PAW files. A threshold shift is the vacuum step of a blank, which is the same stack with a layer of HfO₂, less this stack's.", "check_against_measurements": "This method missed its check: for six elements, differences between mean shifts were 0.32 V off, where 0.25 was allowed and predicting no change gives 0.44. That supports a large change's direction, and not its size. The other quantities are unchecked. No measured shift was compared for In. No measured shift was compared for Po.", "limits": "There is no silicon channel, gate metal or fixed charge, and the layer was put at the interface by hand. The potentials have no explicit long-range electrostatics. PET-MAD's energies favour large dipoles more than r²SCAN's do, so it probably exaggerates differences between layers. The slab's free faces can set its gap. The melt's height is fixed by an assumed volume for each oxide, which the added thickness mostly repeats.", "note": "This is one small glass. Its step scatters from glass to glass by 0.6 to 1.2 V, depending on the layer, so only the mean of many is a prediction. A state's shares are as the DFT code divides it among the atoms, and another division would give other shares.", "zero_of_the_shifts": "The blank only adds HfO₂ to HfO₂, which should shift nothing, yet its vacuum step lies 0.26 ± 0.05 V from that of the stack with no layer, for an unknown cause. So the zero of these shifts is unsure by about that much, and those from the blank were mostly more negative than the measured ones.", "threshold_shift_of_all_cells_V": {"mean": -0.716, "standard_error": 0.068, "cells": 125, "mean_from_the_stack_with_no_layer": -0.455}, "r2SCAN": {"vacuum_step_hafnia_less_silica_eV": 0.357, "slab_gap_eV": 1.628, "highest_filled_state_shares": {"Si": 0.0, "O": 0.96, "Hf": 0.04, "Po": 0.0, "In": 0.0}, "lowest_empty_state_shares": {"Si": 0.01, "O": 0.47, "Hf": 0.02, "Po": 0.5, "In": 0.0}, "threshold_shift_V": -1.831, "largest_force_left_eV_per_angstrom": 0.272, "dopants": {"In": {"effective_coordination_number": 5.39, "oxygen_bond_angstrom": 2.141, "share_of_its_oxygens_on_Si": 0.18, "share_of_its_oxygens_on_Hf": 0.73}, "Po": {"effective_coordination_number": 3.71, "oxygen_bond_angstrom": 2.072, "share_of_its_oxygens_on_Si": 0.24, "share_of_its_oxygens_on_Hf": 0.62}}, "Si_O_Si_bridges": 45, "oxygens_on_one_Si": 6, "O_O_bonds": 0}, "structure_from_the_learned_potentials": {"cell_angstrom": [10.5, 10.5, 29.0], "elements": "Si Si O O O O O Si O O Si O O O Si O O O Si O O Si Si O O O O Si O O O O Si O Si O Si O Si O O O O O Si O Si Si Si O O Si Si O O O O O O Si O O O O O Si O Si Si O Si O O O O Hf O Hf Hf Hf O O O O O O Hf Hf Hf O O O Hf Hf Hf O O O O O Hf O O O O Hf Hf O O Hf O Hf O O O Hf Hf O O O Hf Hf O O Hf O Hf Hf O Hf O Hf O O O O O O O O O O O O O Po O O O O O In O Po O In O Po Po O O O O Po O Po O", "tags": "00011101010000001100100100011011000111101101111110000000010110110001011022212212211211211212211211212222111122221212121212111122212211111111222211111111111111111111111", "positions_angstrom": [[7.484, 8.54, 6.032], [7.099, 0.85, 6.021], [1.597, 6.34, 5.69], [5.766, 10.492, 11.711], [4.306, 8.849, 14.062], [1.079, 2.911, 14.051], [4.735, 9.194, 8.699], [1.584, 7.912, 10.935], [6.748, 2.186, 5.154], [0.052, 0.475, 10.9], [2.865, 2.581, 6.157], [6.34, 3.605, 7.265], [8.898, 7.745, 6.079], [1.711, 3.65, 5.72], [1.023, 4.974, 6.331], [5.766, 0.5, 6.92], [5.39, 4.626, 12.01], [1.82, 5.353, 14.676], [5.43, 6.338, 5.796], [4.28, 2.982, 5.517], [6.465, 2.52, 10.824], [6.027, 9.98, 8.171], [9.657, 0.68, 7.851], [10.005, 2.872, 11.21], [5.428, 6.012, 7.411], [2.886, 7.628, 7.647], [1.308, 4.886, 7.933], [3.949, 3.818, 11.848], [1.644, 6.494, 10.114], [9.919, 5.189, 6.14], [6.677, 0.367, 9.348], [0.061, 4.969, 12.615], [6.574, 5.019, 8.048], [10.076, 2.051, 8.645], [5.82, 3.424, 5.724], [1.808, 2.127, 10.032], [5.78, 1.092, 10.476], [9.742, 8.991, 14.604], [1.36, 4.381, 13.471], [6.456, 7.503, 5.366], [4.289, 1.252, 9.837], [9.982, 5.124, 9.952], [7.07, 8.876, 7.58], [2.062, 0.13, 14.751], [6.622, 4.122, 11.04], [6.485, 4.868, 9.625], [9.654, 4.438, 11.375], [7.224, 10.072, 12.45], [9.659, 9.693, 10.462], [3.097, 2.569, 7.756], [2.08, 8.963, 5.561], [1.762, 10.338, 6.391], [2.645, 7.499, 6.042], [8.332, 1.097, 7.041], [2.472, 10.2, 7.835], [7.482, 9.965, 5.22], [10.321, 6.966, 8.09], [2.544, 8.885, 10.05], [4.007, 6.961, 5.353], [0.606, 5.878, 9.042], [7.577, 1.067, 12.985], [2.395, 1.121, 5.636], [9.426, 9.943, 8.876], [3.782, 3.689, 10.225], [0.201, 0.15, 6.72], [9.241, 6.435, 6.969], [7.943, 5.784, 7.66], [0.233, 1.901, 10.155], [3.154, 8.936, 8.569], [0.013, 8.368, 10.802], [3.241, 2.413, 9.363], [5.884, 4.93, 5.068], [5.615, 4.234, 21.916], [5.617, 7.735, 21.909], [8.143, 0.741, 22.11], [0.673, 7.832, 19.74], [8.14, 7.739, 22.107], [4.358, 0.734, 23.493], [1.74, 0.914, 19.225], [9.608, 4.237, 23.505], [2.888, 7.731, 22.1], [5.741, 4.19, 16.329], [0.121, 4.375, 17.226], [0.368, 0.747, 21.911], [1.809, 2.647, 20.257], [2.458, 4.978, 17.968], [4.36, 4.232, 23.498], [5.828, 1.009, 19.734], [0.421, 9.286, 16.216], [5.648, 2.486, 23.873], [3.741, 2.992, 15.646], [0.364, 4.235, 21.922], [9.609, 7.738, 23.494], [7.716, 4.286, 19.413], [0.972, 4.239, 19.295], [3.209, 2.48, 23.927], [9.564, 4.507, 19.671], [9.253, 8.117, 19.684], [0.4, 9.489, 23.856], [2.636, 4.546, 12.428], [1.777, 9.485, 22.388], [0.366, 7.733, 21.911], [2.892, 0.738, 22.102], [3.21, 9.482, 23.914], [6.221, 7.89, 18.014], [8.868, 1.232, 17.47], [4.053, 3.781, 17.653], [8.235, 3.119, 17.707], [8.459, 5.992, 23.926], [9.612, 0.738, 23.496], [5.619, 0.745, 21.914], [1.773, 2.485, 22.401], [1.441, 6.005, 20.197], [5.648, 9.486, 23.86], [1.926, 7.894, 15.444], [7.025, 5.987, 22.398], [8.869, 4.659, 16.363], [8.14, 4.238, 22.119], [4.068, 0.124, 18.972], [3.21, 5.987, 23.924], [5.375, 7.181, 19.77], [7.027, 9.489, 22.397], [3.578, 7.886, 18.985], [7.22, 6.559, 15.173], [7.854, 8.935, 18.67], [4.951, 2.58, 18.87], [4.357, 7.732, 23.488], [1.772, 5.982, 22.401], [8.461, 9.488, 23.925], [6.006, 6.168, 16.734], [0.399, 5.989, 23.872], [7.024, 2.488, 22.403], [0.687, 7.77, 17.702], [9.18, 9.572, 17.279], [6.553, 9.336, 20.221], [1.949, 10.115, 17.455], [5.068, 5.528, 18.534], [9.779, 6.334, 15.545], [10.395, 1.226, 18.767], [4.249, 6.812, 16.007], [8.461, 2.487, 23.932], [5.648, 5.986, 23.865], [0.4, 2.484, 23.875], [2.889, 4.234, 22.116], [4.872, 0.725, 14.722], [5.51, 2.673, 14.648], [7.12, 2.497, 20.288], [7.163, 8.862, 13.492], [6.942, 6.026, 20.289], [7.76, 5.616, 17.73], [2.364, 2.335, 17.763], [1.857, 1.967, 15.794], [7.231, 0.418, 18.383], [9.205, 1.663, 14.191], [4.205, 2.474, 12.753], [1.269, 6.087, 16.579], [2.065, 7.985, 12.453], [3.291, 7.062, 14.141], [3.501, 0.031, 13.336], [8.281, 9.626, 11.279], [1.573, 9.552, 20.208], [10.456, 0.987, 16.042], [8.651, 3.585, 14.634], [8.698, 7.366, 13.99], [8.054, 4.548, 11.688], [3.807, 9.218, 17.496], [7.858, 1.264, 15.63]]}, "structure_after_r2SCAN": {"cell_angstrom": [10.5, 10.5, 29.0], "elements": "Si Si O O O O O Si O O Si O O O Si O O O Si O O Si Si O O O O Si O O O O Si O Si O Si O Si O O O O O Si O Si Si Si O O Si Si O O O O O O Si O O O O O Si O Si Si O Si O O O O Hf O Hf Hf Hf O O O O O O Hf Hf Hf O O O Hf Hf Hf O O O O O Hf O O O O Hf Hf O O Hf O Hf O O O Hf Hf O O O Hf Hf O O Hf O Hf Hf O Hf O Hf O O O O O O O O O O O O O Po O O O O O In O Po O In O Po Po O O O O Po O Po O", "tags": "00011101010000001100100100011011000111101101111110000000010110110001011022212212211211211212211211212222111122221212121212111122212211111111222211111111111111111111111", "positions_angstrom": [[7.484, 8.54, 6.032], [7.099, 0.85, 6.021], [1.597, 6.34, 5.69], [5.742, 10.534, 11.686], [4.232, 8.985, 14.085], [1.022, 3.06, 13.954], [4.735, 9.194, 8.699], [1.538, 7.917, 10.905], [6.748, 2.186, 5.154], [-0.036, 0.487, 10.907], [2.865, 2.581, 6.157], [6.34, 3.605, 7.265], [8.898, 7.745, 6.079], [1.711, 3.65, 5.72], [1.023, 4.974, 6.331], [5.766, 0.5, 6.92], [5.363, 4.68, 11.974], [1.744, 5.518, 14.599], [5.43, 6.338, 5.796], [4.28, 2.982, 5.517], [6.442, 2.558, 10.797], [6.027, 9.98, 8.171], [9.657, 0.68, 7.851], [10.023, 2.917, 11.205], [5.428, 6.012, 7.411], [2.886, 7.628, 7.647], [1.308, 4.886, 7.933], [3.908, 3.886, 11.813], [1.62, 6.487, 10.106], [9.919, 5.189, 6.14], [6.668, 0.39, 9.334], [0.03, 5.099, 12.527], [6.574, 5.019, 8.048], [10.076, 2.051, 8.645], [5.82, 3.424, 5.724], [1.796, 2.091, 10.039], [5.766, 1.124, 10.457], [9.696, 9.134, 14.424], [1.326, 4.53, 13.401], [6.456, 7.503, 5.366], [4.275, 1.282, 9.831], [9.939, 5.122, 9.892], [7.07, 8.876, 7.58], [1.994, 0.321, 14.605], [6.595, 4.155, 11.028], [6.464, 4.899, 9.617], [9.63, 4.476, 11.334], [7.206, 10.1, 12.407], [9.606, 9.686, 10.444], [3.097, 2.569, 7.756], [2.08, 8.963, 5.561], [1.762, 10.338, 6.391], [2.645, 7.499, 6.042], [8.332, 1.097, 7.041], [2.472, 10.2, 7.835], [7.482, 9.965, 5.22], [10.321, 6.966, 8.09], [2.535, 8.874, 10.043], [4.007, 6.961, 5.353], [0.594, 5.874, 9.031], [7.653, 1.08, 12.848], [2.395, 1.121, 5.636], [9.398, 9.946, 8.858], [3.724, 3.736, 10.19], [0.201, 0.15, 6.72], [9.241, 6.435, 6.969], [7.943, 5.784, 7.66], [0.214, 1.903, 10.164], [3.154, 8.936, 8.569], [-0.024, 8.368, 10.732], [3.216, 2.429, 9.362], [5.884, 4.93, 5.068], [5.479, 4.466, 21.776], [5.482, 7.967, 21.77], [8.007, 0.973, 21.971], [0.503, 8.087, 19.644], [8.004, 7.971, 21.968], [4.223, 0.966, 23.354], [1.616, 1.135, 19.111], [9.472, 4.469, 23.366], [2.753, 7.963, 21.961], [5.732, 4.296, 16.254], [0.007, 4.615, 17.171], [0.232, 0.979, 21.772], [1.658, 2.864, 20.114], [2.347, 5.131, 17.927], [4.224, 4.464, 23.359], [5.7, 1.209, 19.63], [0.278, 9.439, 16.111], [5.513, 2.718, 23.734], [3.684, 3.189, 15.522], [0.228, 4.467, 21.783], [9.473, 7.97, 23.354], [7.534, 4.521, 19.318], [0.796, 4.498, 19.28], [3.073, 2.712, 23.788], [9.378, 4.744, 19.56], [9.1, 8.441, 19.556], [0.264, 9.721, 23.717], [2.624, 4.675, 12.383], [1.641, 9.717, 22.249], [0.23, 7.965, 21.772], [2.757, 0.97, 21.963], [3.074, 9.714, 23.775], [6.074, 8.1, 17.824], [8.728, 1.457, 17.354], [3.944, 3.971, 17.566], [8.125, 3.339, 17.588], [8.323, 6.224, 23.787], [9.476, 0.97, 23.357], [5.483, 0.977, 21.774], [1.637, 2.717, 22.262], [1.286, 6.268, 20.073], [5.512, 9.718, 23.721], [1.878, 8.06, 15.402], [6.889, 6.219, 22.259], [8.77, 4.884, 16.282], [8.004, 4.47, 21.98], [3.958, 0.301, 18.816], [3.074, 6.219, 23.785], [5.269, 7.477, 19.681], [6.891, 9.721, 22.258], [3.45, 8.078, 18.846], [7.194, 6.595, 15.06], [7.7, 9.146, 18.485], [4.82, 2.761, 18.769], [4.221, 7.964, 23.349], [1.636, 6.214, 22.262], [8.325, 9.72, 23.786], [5.922, 6.333, 16.66], [0.263, 6.221, 23.733], [6.889, 2.72, 22.264], [0.531, 7.969, 17.593], [9.007, 9.77, 17.07], [6.345, 9.48, 20.032], [1.811, 10.313, 17.303], [5.002, 5.693, 18.4], [9.75, 6.533, 15.426], [10.276, 1.407, 18.59], [4.14, 6.82, 15.901], [8.325, 2.719, 23.793], [5.512, 6.218, 23.726], [0.265, 2.716, 23.736], [2.753, 4.466, 21.976], [4.838, 0.873, 14.757], [5.484, 2.819, 14.649], [6.989, 2.701, 20.147], [7.076, 8.919, 13.471], [6.801, 6.294, 20.15], [7.685, 5.863, 17.641], [2.319, 2.467, 17.625], [1.777, 2.123, 15.698], [7.131, 0.631, 18.287], [9.138, 1.867, 14.12], [4.155, 2.557, 12.707], [1.216, 6.266, 16.535], [1.954, 8.004, 12.426], [3.206, 7.2, 14.095], [3.519, 0.181, 13.344], [8.223, 9.542, 11.236], [1.459, 9.772, 20.056], [10.309, 1.198, 15.879], [8.607, 3.798, 14.545], [8.646, 7.475, 13.906], [8.035, 4.56, 11.66], [3.654, 9.416, 17.394], [7.67, 1.525, 15.498]]}, "run_times": ["melt and quench of 2 cells with the learned potential PET-MAD, 64 runs (167 atoms): 2,156 to 4,934 s each on 4 vCPUs (AMD EPYC, Intel Xeon).", "r²SCAN relaxation, 125 runs (167 atoms): 555 to 2,486 s each on 16 vCPUs (AMD EPYC, Intel Xeon).", "HSE06 single point, 4 runs (167 atoms): 668 to 1,699 s each on 16 vCPUs (AMD EPYC, Intel Xeon)."]}